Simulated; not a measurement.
{"material": "amorphous Y₄₇Hf₂₇Zr₂₆ oxide", "family": "amorphous high-κ oxides", "design": {"base": "Y", "second": "Zr", "second_percent": 26, "third": "Hf", "third_percent": 27, "fourth": null, "fourth_percent": 0, "nitrogen": 0}, "nominal_atomic_percent": {"Hf": 9.76, "O": 63.83, "Y": 17.0, "Zr": 9.4}, "method": "One cell of this glass, which learned potentials quenched from the melt and DFT then relaxed. One cell's values scatter about the glass's. Springs kept the hot anions from pairing. So fast a quench leaves more disorder than a real glass has, and the composition may really crystallise or unmix. VASP then calculated the cells in r²SCAN+rVV10 at one k-point, without spin. A cell counts as relaxed if no force is over 0.15 eV/Å. A learned potential proposes how the ions follow a strain or a field, and directions in which it slides are pinned. That can leave one cell's modulus a fifth too high. The moduli are Voigt's averages, an upper bound. Neighbours are counted within 1.32 times the cation's usual distance to its three nearest anions, and their means are over the cations. The mean bond length averages each kind of bond's median. The formation energy is from the elements' crystals and molecules, whose runs had their own cutoff and k-meshes, with no correction. The electrons' responses are plain r²SCAN's. The spectrum is of independent electrons on a finer mesh, with the empty bands raised by HSE06's shift. Tauc's line is fitted where α is 30,000 to 200,000 per cm, and no gap is given where it ends well below the cells' lowest transitions. The index is at 633 nm, from ε∞ in a finite field, with that spectrum's dispersion.", "check_against_measurements": {"summary": "Against measurements on dense films and bulk glasses of oxides and oxynitrides, this method's mean error, and its root-mean-square error in a change, were: density 1% low and 5% (45 cases); Young's modulus 18% low and 21% (29 cases); index 1% high and 3% (34 cases); dielectric constant κ 3% low and 37% (76 cases); Tauc gap 13% low and 23% (31 cases, and 1 with no value). Over amorphous materials of all sorts, they were 1% high and 2% for 50 bond lengths, and 1% high and 13% for 53 coordination numbers. No formation energy or thermal conductivity was compared.", "properties": {"density": {"bar": "met", "least_change_taken_as_resolved": "12%"}, "Young's modulus": {"bar": "missed, with an error in a change of 21% (23% among films), against a bar of 11% and 64% for predicting no change", "least_change_taken_as_resolved": "26%"}, "refractive index": {"bar": "missed, with an error in a change of 4.1% among films, against a bar of 3.5% and 19% for predicting no change", "least_change_taken_as_resolved": "7%"}, "dielectric constant κ": {"bar": "missed, with an error in a change of 37% (45% among films), against a bar of 15% and 90% for predicting no change", "least_change_taken_as_resolved": "57%"}, "Tauc gap": {"bar": "missed, with an error in a change of 23%, against a bar of 9% and 39% for predicting no change", "least_change_taken_as_resolved": "26%"}, "mean bond length": {"bar": "missed, with an error in a change of 2.7% among films, against a bar of 2% and 22% for predicting no change", "least_change_taken_as_resolved": "4%"}, "mean coordination number": {"bar": "missed, with an error in a change of 13% (15% among films), against a bar of 10% and 69% for predicting no change", "least_change_taken_as_resolved": "17%"}}}, "atoms_in_the_cell": {"Hf": 10, "O": 65, "Y": 18, "Zr": 9}, "density_g_per_cm3": 6.133, "youngs_modulus_gpa": 122.429, "mean_coordination": 6.054, "mean_bond_length_angstrom": 2.196, "formation_energy_ev_per_atom": -3.765, "bulk_modulus_gpa": 112.168, "shear_modulus_gpa": 46.442, "failures": [], "structure_from_the_learned_potential": {"cubic_cell_side_angstrom": 11.277, "positions_angstrom": {"Hf": [[2.735, 9.636, 10.767], [4.596, 10.299, 6.355], [5.272, 4.408, 9.014], [11.034, 10.718, 7.355], [8.838, 1.327, 1.352], [1.723, 4.755, 8.652], [7.36, 3.198, 6.754], [5.875, 6.32, 3.543], [4.804, 6.435, 6.587], [4.442, 9.894, 3.091]], "O": [[2.281, 0.459, 10.804], [10.494, 5.384, 0.137], [9.03, 2.711, 7.768], [3.483, 0.746, 6.64], [4.279, 2.842, 1.433], [9.823, 2.525, 2.765], [0.52, 0.903, 8.486], [0.766, 9.165, 0.089], [7.369, 7.371, 2.849], [6.792, 7.087, 0.062], [9.826, 10.272, 8.867], [5.906, 10.367, 4.83], [1.669, 3.782, 6.861], [2.86, 10.07, 8.779], [7.606, 8.333, 7.536], [9.893, 5.31, 2.852], [9.36, 7.557, 10.466], [9.353, 7.812, 5.116], [4.463, 7.864, 3.085], [4.209, 8.351, 6.808], [10.765, 10.16, 3.765], [1.368, 8.377, 2.936], [10.682, 3.412, 5.088], [8.241, 4.798, 5.796], [3.243, 10.0, 4.754], [1.448, 0.618, 2.612], [4.854, 4.641, 10.953], [5.63, 10.977, 7.972], [9.294, 10.996, 6.335], [6.987, 4.582, 3.183], [5.591, 4.503, 6.898], [4.831, 0.598, 11.042], [1.69, 2.727, 0.835], [2.789, 2.796, 4.566], [3.282, 5.834, 7.778], [6.895, 3.373, 8.896], [2.112, 4.94, 10.59], [6.225, 10.089, 2.084], [7.346, 9.44, 9.929], [4.684, 9.088, 11.039], [0.109, 3.543, 9.172], [5.658, 6.443, 8.888], [5.889, 2.033, 5.936], [0.747, 6.45, 8.661], [4.098, 5.867, 4.792], [9.834, 2.578, 0.04], [0.43, 0.799, 5.849], [2.679, 7.744, 10.039], [2.667, 6.651, 1.12], [8.402, 0.176, 3.112], [0.708, 9.073, 6.784], [10.605, 0.109, 0.852], [6.489, 6.852, 5.482], [1.751, 4.846, 2.629], [1.443, 6.545, 4.858], [8.007, 0.092, 0.055], [7.009, 2.133, 1.887], [3.019, 10.167, 1.565], [3.77, 3.05, 8.644], [7.745, 4.53, 0.275], [4.781, 5.426, 2.037], [4.286, 0.694, 3.094], [8.171, 2.273, 4.959], [9.609, 8.687, 1.718], [8.521, 5.917, 8.324]], "Y": [[7.792, 10.43, 7.934], [3.952, 2.971, 6.342], [8.732, 6.558, 1.176], [2.282, 0.717, 4.658], [11.071, 3.935, 1.549], [11.106, 2.595, 7.188], [9.548, 9.693, 10.95], [9.959, 0.947, 4.501], [3.836, 0.776, 8.974], [6.456, 1.135, 3.903], [0.392, 1.584, 10.525], [8.381, 9.229, 3.369], [4.622, 6.932, 11.145], [1.313, 4.371, 4.772], [0.735, 6.888, 10.866], [0.165, 8.286, 4.822], [9.104, 4.086, 9.737], [2.289, 8.005, 7.936]], "Zr": [[0.592, 10.126, 2.033], [3.146, 1.15, 1.343], [6.196, 3.908, 1.325], [7.556, 7.406, 9.502], [8.28, 6.787, 6.434], [3.02, 4.41, 1.024], [6.161, 10.444, 0.102], [8.937, 4.025, 4.019], [2.651, 6.83, 3.151]]}}, "structure_relaxed_by_dft": {"cubic_cell_side_angstrom": 11.241, "positions_angstrom": {"Hf": [[2.726, 9.58, 10.742], [4.669, 10.283, 6.347], [5.176, 4.534, 8.96], [0.013, 10.764, 7.416], [8.762, 1.291, 1.378], [1.736, 4.643, 8.65], [7.28, 3.155, 6.736], [5.872, 6.298, 3.569], [4.875, 6.472, 6.609], [4.444, 9.857, 3.054]], "O": [[2.036, 0.364, 10.829], [10.364, 5.331, 0.098], [8.909, 2.524, 7.782], [3.491, 0.728, 6.621], [4.259, 2.816, 1.289], [9.791, 2.475, 2.762], [1.011, 1.066, 8.367], [0.737, 9.103, 0.108], [7.332, 7.363, 2.817], [6.834, 7.026, 0.004], [10.137, 10.787, 9.126], [5.899, 10.279, 4.726], [1.612, 3.781, 6.81], [2.722, 10.002, 8.746], [7.889, 8.415, 7.523], [9.847, 5.237, 2.831], [9.436, 7.571, 10.393], [9.405, 7.689, 5.053], [4.502, 7.82, 2.82], [4.235, 8.362, 6.834], [10.696, 10.074, 3.789], [1.393, 8.338, 2.973], [10.601, 3.357, 5.09], [8.222, 4.739, 5.808], [3.262, 9.926, 4.729], [1.403, 0.56, 2.631], [4.745, 4.819, 10.893], [5.787, 10.9, 7.872], [9.474, 10.933, 6.456], [6.937, 4.561, 3.212], [5.536, 4.462, 6.802], [4.546, 0.571, 10.883], [1.649, 2.662, 0.836], [2.778, 2.814, 4.532], [3.385, 5.759, 7.846], [6.793, 3.459, 8.845], [1.896, 4.871, 10.623], [6.134, 10.185, 1.921], [7.433, 9.436, 9.911], [4.722, 9.079, 10.873], [0.023, 3.506, 9.11], [5.842, 6.461, 8.583], [5.818, 2.006, 5.883], [0.793, 6.379, 8.587], [4.112, 6.016, 4.763], [9.753, 2.539, 0.054], [0.501, 0.793, 5.833], [2.687, 7.674, 10.084], [2.615, 6.59, 1.153], [8.358, 0.121, 3.116], [0.725, 9.017, 6.868], [10.47, 0.072, 0.956], [6.541, 6.873, 5.491], [1.717, 4.808, 2.625], [1.447, 6.495, 4.888], [7.917, 0.245, 11.154], [6.951, 2.122, 1.932], [2.998, 10.094, 1.549], [3.615, 3.161, 8.644], [7.666, 4.473, 0.29], [4.748, 5.355, 2.095], [4.215, 0.697, 3.069], [8.134, 2.203, 4.96], [9.606, 8.625, 1.723], [8.604, 5.887, 8.32]], "Y": [[7.929, 10.567, 8.022], [3.899, 2.991, 6.323], [8.715, 6.518, 1.172], [2.34, 0.703, 4.607], [11.02, 3.865, 1.472], [11.007, 2.6, 7.142], [9.508, 9.673, 10.964], [9.949, 0.893, 4.502], [3.319, 0.872, 8.903], [6.417, 1.107, 3.882], [0.153, 1.36, 10.389], [8.426, 9.146, 3.423], [4.655, 7.03, 0.252], [1.238, 4.338, 4.729], [0.64, 6.848, 10.771], [0.229, 8.274, 4.883], [9.013, 4.034, 9.714], [2.331, 7.907, 7.961]], "Zr": [[0.58, 10.028, 2.039], [3.059, 1.135, 1.293], [6.125, 3.883, 1.341], [7.609, 7.414, 9.43], [8.341, 6.756, 6.447], [2.957, 4.387, 0.991], [6.078, 10.549, 11.203], [8.872, 3.964, 3.998], [2.65, 6.769, 3.172]]}}, "run_times": ["melt and quench on the learned potential PET-MAD-S 1.6 (with VASP's single points, to correct its pressure), 6 runs (97 to 102 atoms): 7,887 to 11,535 s each on 4 vCPUs (AMD EPYC).", "r²SCAN+rVV10 relaxation in VASP, 6 runs (97 to 102 atoms): 309 to 1,495 s each on 16 vCPUs (AMD EPYC, Intel Xeon).", "r²SCAN response to a field in VASP, 4 runs (97 to 102 atoms): 1,194 to 2,996 s each on 16 vCPUs (AMD EPYC, Intel Xeon).", "r²SCAN+rVV10 force constants in VASP, 4 runs (97 to 102 atoms): 559 to 823 s each on 16 vCPUs (AMD EPYC).", "r²SCAN+rVV10 elastic constants in VASP, 6 runs (97 to 102 atoms): 879 to 1,865 s each on 16 vCPUs (AMD EPYC).", "HSE06 levels in VASP, 4 runs (97 to 102 atoms): 279 to 501 s each on 16 vCPUs (AMD EPYC).", "r²SCAN optical spectrum in VASP, 4 runs (97 to 102 atoms): 802 to 942 s each on 16 vCPUs (AMD EPYC, Intel Xeon)."]}